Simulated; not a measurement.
{"formula": "BaGaF5", "space_group": "P2_1", "property": "electric field gradients and quadrupole couplings", "method": {"name": "r²SCAN", "program": "dft", "known_error": "In our tests on 74 crystals, 83 quadrupole couplings of various elements lay typically 10% from the measured ones, and within 25% four times in five, though small ones can be far off."}, "notes": ["The gradients are for atoms at rest. Vzz is the tensor's principal value of largest size. A coupling is the size of eQVzz/h, for the isotope's tabulated quadrupole moment Q (Stone, IAEA, INDC(NDS)-0833, 2021). A site's number counts its element's sites in the structure's order.", "The remaining notes are on the crystal's structure and ground state.", "The gap of a halide in r²SCAN is typically 25 to 35% too narrow, by our tests."], "structure": {"cell": {"a": 5.402, "b": 9.664, "c": 7.544, "beta": 91.33}, "sites": [["Ba", "2a", 0.0168, 0, 0.3872], ["Ba", "2a", 0.4773, 0.6568, 0.1383], ["Ga", "2a", 0.0226, 0.368, 0.0768], ["Ga", "2a", 0.4683, 0.7631, 0.6277], ["F", "2a", 0.0186, 0.2355, 0.8958], ["F", "2a", 0.0789, 0.4842, 0.2676], ["F", "2a", 0.1799, 0.7415, 0.7888], ["F", "2a", 0.2325, 0.4721, 0.9357], ["F", "2a", 0.2434, 0.7506, 0.4345], ["F", "2a", 0.2568, 0.9488, 0.028], ["F", "2a", 0.2701, 0.267, 0.5303], ["F", "2a", 0.3134, 0.2611, 0.1662], ["F", "2a", 0.4101, 0.9494, 0.6499], ["F", "2a", 0.4823, 0.572, 0.6454]], "relaxed_in": "r²SCAN", "starting_structure": "a guess, made by putting other elements into another crystal's structure, and relaxing or resizing it with learned potentials"}, "values": {"sites": {"Ba1": {"Vzz_1e21_V_per_m2": -6.71, "asymmetry": 0.73, "isotope": "137Ba", "quadrupole_coupling_size_MHz": 38.3, "highest_NQR_line_MHz": 20.8}, "Ba2": {"Vzz_1e21_V_per_m2": -5.25, "asymmetry": 0.2, "isotope": "137Ba", "quadrupole_coupling_size_MHz": 29.9, "highest_NQR_line_MHz": 15.1}, "Ga1": {"Vzz_1e21_V_per_m2": -4.12, "asymmetry": 0.32, "Vzz_axis": "towards a neighbouring F", "isotope": "69Ga", "quadrupole_coupling_size_MHz": 17.0, "highest_NQR_line_MHz": 8.66}, "Ga2": {"Vzz_1e21_V_per_m2": -5.16, "asymmetry": 0.3, "Vzz_axis": "towards a neighbouring F", "isotope": "69Ga", "quadrupole_coupling_size_MHz": 21.4, "highest_NQR_line_MHz": 10.8}, "F1": {"Vzz_1e21_V_per_m2": 7.52, "asymmetry": 0.36}, "F2": {"Vzz_1e21_V_per_m2": 10.2, "asymmetry": 0.22}, "F3": {"Vzz_1e21_V_per_m2": 9.66, "asymmetry": 0.28}, "F4": {"Vzz_1e21_V_per_m2": 7.22, "asymmetry": 0.33}, "F5": {"Vzz_1e21_V_per_m2": 6.94, "asymmetry": 0.12}, "F6": {"Vzz_1e21_V_per_m2": 7.81, "asymmetry": 0.18}, "F7": {"Vzz_1e21_V_per_m2": 7.88, "asymmetry": 0.11}, "F8": {"Vzz_1e21_V_per_m2": 9.78, "asymmetry": 0.37}, "F9": {"Vzz_1e21_V_per_m2": 10.5, "asymmetry": 0.31}, "F10": {"Vzz_1e21_V_per_m2": 9.22, "asymmetry": 0.56}}}, "ground_state": {"method": "r²SCAN", "program": "dft", "energy_above_hull_meV_per_atom": 13, "magnetic_order": "none"}, "notes_on_the_results": {"notes": ["By Löwdin's projections, Ga1's p orbital along the axis of Vzz holds 0.39 electrons, and the two across it 0.37 each on average; Ga2's p orbital along the axis of Vzz holds 0.38 electrons, and the two across it 0.37 each on average. These counts move charge from anions to cations, so they compare only between sites with like neighbours, and to about 0.03 electron. In our tests an imbalance of under 0.2 electron followed the gradient poorly.", "The remaining notes are on the crystal's structure and ground state.", "The crystal lies 13 meV per atom above another structure of this formula, a measured one (COD 1529817) in space group P2_12_12_1."]}, "run_times": {"this_property": ["r²SCAN single point with electric field gradients (28 atoms, 96 k-points): 20 s on 16 vCPUs (AMD EPYC).", "r²SCAN single point (28 atoms, 96 k-points): 31 s on 16 vCPUs (AMD EPYC).", "Together these used 14 vCPU-minutes."]}}